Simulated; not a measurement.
{"formula": "MgV2I6", "space_group": "C2/m", "property": "altermagnetism and spin splitting", "method": {"name": "r²SCAN+U+rVV10 (U = 1 eV on V)", "program": "dft", "known_error": "Its classing of a given order agreed with a second analysis for all 137 antiferromagnets in our tests, so it is as sure as the calculated order and structure."}, "notes": ["The values leave out spin–orbit coupling.", "The remaining notes are on the crystal's structure and ground state.", "In our tests on five chlorides and bromides, the gap in r²SCAN with a U was up to 1.5 eV too narrow.", "r²SCAN+U+rVV10 can choose the wrong magnetic order, or give one to a crystal that really has none."], "structure": {"cell": {"a": 18.047, "b": 4.116, "c": 8.313, "beta": 104.12}, "sites": [["Mg", "2a", 0, 0, 0], ["V", "4i", 0.3335, 0, 0.6668], ["I", "4i", 0.1662, 0, 0.0925], ["I", "4i", 0.1699, 0, 0.5748], ["I", "4i", 0.4974, 0, 0.7512]], "relaxed_in": "r²SCAN+U+rVV10 (U = 1 eV on V)", "starting_structure": "a calculated one from the Alexandria database"}, "values": {"is_altermagnet": false, "largest_spin_moment_within_a_sphere_μB": 2.71}, "ground_state": {"method": "r²SCAN+U+rVV10", "program": "dft", "energy_above_hull_meV_per_atom": 0, "magnetic_order": "antiferromagnetic"}, "notes_on_the_results": {"notes": ["In the calculated order, spins are parallel out to 4.12 Å, and opposed in all of the V–V pairs at 7.11 Å and in none at 7.13 Å. The real crystal's pattern can be another.", "It isn't an altermagnet, since a translation takes one spin's atoms to the other's, which makes the two spins' bands the same at every k-point. None of the orders that were searched is one."]}}